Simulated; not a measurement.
{"formula": "Na3Ni3IO8", "space_group": "R-3m", "property": "orbital make-up of the electronic states", "method": {"name": "r²SCAN+U (U = 2.4 eV on Ni), with Löwdin's projections of the states", "program": "our DFT code", "known_error": "In our tests on eleven compounds of Cr to Ni, VASP's U, which acts on other orbitals than our DFT code's, gave the d states 1 to 9 points more of the valence edge, in one made the lowest empty state another band's, and moved the d states' centre up by up to 0.4 eV and the anion's p down by up to 0.6 in the five where those were compared, while another choice of orbitals often changes a share by 10 to 60% of itself."}, "notes": ["Our DFT code projects the states on free atoms' orbitals, made orthogonal by Löwdin's method, and our own script averages over energy, so counts and shares are approximate.", "A shell's centre is the mean energy of the middle 80% of its filled states, over all its element's atoms, and its marks are the means around their 10% and 90% points. Its count includes its share of the bonds, so a formally empty shell has one too.", "What a shell has below the lowest energy that is counted, as in the 2s bands of N, O and F, is left out, so its count can be short.", "Energies are from the valence-band top, and states are counted down to −12 eV. A shell may have gaps between its marks, so its centre is a mean and needn't be a level. Weight in a distant band can pull a mark far out, and the centre too.", "The U lowers the filled states of the shell that it acts on and raises the empty ones, so these figures depend on its size.", "The shares of the highest filled and the lowest empty state are means over any states that are degenerate with them. Those within 0.3 eV can differ, since a flatter band nearby can outweigh that state.", "These states are calculated without spin–orbit coupling, which would split I 5p.", "The remaining notes are on the crystal's structure and ground state.", "In our tests on oxides of divalent Mn or Ni, the gap in r²SCAN with a U was mostly too narrow, by up to 1.8 eV.", "r²SCAN+U can choose the wrong magnetic order, or give one to a crystal that really has none."], "caution": "Some of these results are doubtful; see the notes after them.", "structure": {"cell": {"a": 6.113, "c": 16.245}, "sites": [["Na", "9d", 0.5, 0, 0.5], ["Ni", "9e", 0.5, 0, 0], ["I", "3a", 0, 0, 0], ["O", "6c", 0, 0, 0.2705], ["O", "18h", 0.1477, 0.8523, 0.0657]], "relaxed_in": "r²SCAN+U (U = 2.4 eV on Ni)", "starting_structure": "a calculated one from the Alexandria database"}, "values": {"filled_shells": {"Ni 3d": {"electrons_per_atom": 8.2, "centre_eV": -3.13, "lower_mark_eV": -5.5, "upper_mark_eV": -1.3}, "I 5p": {"electrons_per_atom": 1.4, "centre_eV": -7.81, "lower_mark_eV": -8.1, "upper_mark_eV": -6.7}, "O 2p": {"electrons_per_atom": 5.1, "centre_eV": -3.58, "lower_mark_eV": -6.7, "upper_mark_eV": -1.0}}, "shares_within_0.3_eV_of_the_valence_band_top_percent": {"O 2p": 72, "Ni 3d": 23, "the rest": 5}, "shares_within_0.3_eV_of_the_conduction_band_bottom_percent": {"O 2p": 45, "Ni 3d": 4, "the rest": 50}, "shares_of_the_highest_filled_state_percent": {"O 2p": 71, "Ni 3d": 23, "the rest": 6}, "shares_of_the_lowest_empty_state_percent": {"O 2p": 42, "Ni 3d": 4, "the rest": 54}, "other_spins_edge_below_the_valence_band_top_eV": 0.46, "other_spins_edge_above_the_conduction_band_bottom_eV": 0.1, "top_and_bottom_have_opposite_spins": false}, "ground_state": {"method": "r²SCAN+U", "program": "our DFT code", "energy_above_hull_meV_per_atom": 30, "magnetic_order": "ferromagnetic", "kind_of_order_is_decided_in_this_method": false}, "notes_on_the_results": {"notes": ["The rest of the states lies in shells that aren't named, such as most elements' outer s, or in no orbital, as between the atoms. At the conduction-band bottom it is so large that the named shells are a poor description. Most metals' empty p shells aren't projected on, so their neighbours' counts and shares take in part of that weight.", "The remaining notes are on the crystal's structure and ground state.", "The magnetic order is undecided, since the lowest states are too close to rank with confidence."]}, "run_times": {"this_property": ["Our DFT code, r²SCAN+U single point with density of states (15 atoms, 5×5×5 k-mesh, 11×11×11 k-mesh for the density of states, spin-polarised): 45 s on 16 vCPUs (Intel Xeon)."]}}